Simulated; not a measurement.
{"material": "amorphous Ti₆₄Ni₃₆", "nominal_atomic_percent": {"Ni": 36.0, "Ti": 64.0}, "how_its_cells_were_made": "The learned potential PET-MAD-S 1.6 cooled 6 melts of about 100 atoms (starting temperature 1400 to 1700 K) at 11 to 14 K/ps, with its pressure corrected to DFT's, to 45% of their starting temperature, and then to 300 K in a few ps. VASP, in r²SCAN at one k-point, without spin, then relaxed each glass's atoms and volume at 0 K. So fast a quench leaves more disorder than a real glass has, and the composition may really crystallise or unmix.", "cell": "Number 1 of 6. One cell's values scatter about the glass's.", "atoms_in_the_cell": {"Ni": 36, "Ti": 64}, "structure": {"method": "A learned potential's quench, relaxed in r²SCAN by VASP.", "cubic_cell_side_angstrom": 11.337, "positions_angstrom": {"Ni": [[6.22, 6.9, 0.68], [9.01, 0.86, 6.7], [7.62, 2.22, 0.64], [4.6, 5.95, 2.5], [0.45, 8.53, 5.9], [9.27, 7.37, 3.43], [10.51, 8.26, 1.2], [3.11, 1.29, 5.12], [1.27, 8.8, 10.95], [11.29, 2.66, 9.89], [7.71, 6.18, 10.01], [3.36, 0.23, 9.21], [11.14, 4.33, 6.68], [4.72, 6.91, 7.58], [6.43, 4.45, 4.83], [5.76, 3.02, 10.89], [5.36, 2.1, 1.91], [0.18, 3.24, 2.68], [2.96, 1.07, 0.38], [2.74, 5.18, 10.69], [0.51, 6.86, 7.72], [0.22, 1.35, 1.01], [5.66, 3.14, 8.57], [8.65, 4.39, 6.01], [10.07, 5.02, 10.35], [4.23, 10.41, 5.52], [5.17, 8.06, 10.03], [1.54, 8.01, 2.04], [0.4, 4.95, 4.33], [9.97, 10.94, 1.83], [7.94, 10.91, 11.14], [0.06, 1.6, 6.27], [9.44, 1.82, 2.51], [9.81, 8.15, 7.34], [10.91, 0.47, 8.48], [3.52, 4.73, 8.37]], "Ti": [[8.78, 4.96, 3.44], [6.38, 5.11, 7.6], [4.2, 11.18, 2.45], [1.23, 0.57, 10.13], [2.1, 11.27, 7.01], [2.45, 2.02, 2.51], [2.13, 10.23, 4.32], [5.57, 8.47, 5.82], [7.43, 1.24, 9.0], [4.49, 3.66, 3.66], [5.4, 1.08, 4.66], [7.16, 0.27, 1.95], [3.49, 2.72, 9.74], [8.77, 0.11, 4.31], [10.5, 10.04, 10.97], [9.18, 5.75, 7.95], [7.88, 3.8, 9.91], [11.06, 6.03, 2.38], [1.68, 2.59, 7.71], [8.36, 9.18, 2.17], [5.26, 5.55, 10.11], [2.24, 4.96, 2.47], [0.86, 9.29, 8.55], [0.81, 6.48, 0.04], [6.98, 10.83, 6.68], [5.3, 0.66, 11.14], [1.23, 3.49, 0.32], [9.71, 3.75, 1.02], [4.16, 9.5, 8.07], [8.65, 8.92, 5.37], [7.12, 2.5, 6.46], [1.4, 10.49, 1.57], [0.73, 4.83, 9.02], [7.87, 8.6, 10.75], [4.84, 0.97, 7.47], [4.23, 3.36, 6.42], [10.5, 6.52, 5.5], [2.09, 5.39, 6.52], [0.21, 0.75, 3.66], [6.73, 4.53, 1.48], [10.8, 10.61, 6.14], [3.91, 8.46, 3.23], [6.27, 10.29, 9.3], [3.43, 9.78, 10.88], [8.76, 6.4, 0.94], [4.46, 6.08, 5.21], [9.07, 10.14, 8.56], [4.02, 3.87, 0.9], [7.16, 7.93, 8.15], [6.4, 9.84, 3.83], [10.08, 2.89, 4.79], [1.78, 7.05, 4.18], [10.23, 7.54, 9.72], [9.77, 2.8, 7.98], [10.95, 9.25, 3.57], [2.71, 8.24, 6.31], [2.77, 7.11, 9.12], [5.75, 9.28, 1.16], [6.62, 7.05, 3.18], [1.72, 3.13, 4.91], [7.38, 2.61, 3.44], [7.52, 6.56, 5.69], [9.55, 1.32, 10.85], [3.56, 7.09, 0.66]]}}, "density": {"method": "The volume that VASP's r²SCAN gave after the learned potential's quench.", "known_error": "Against 31 measured amorphous metals it was 3% high on average, and its root-mean-square error in a change was 9%.", "g_per_cm3": 5.9}, "resistivity": {"method": "Calculated by the Kubo–Greenwood formula, in r²SCAN without spin, by our plane-wave PAW DFT code, at 500 eV on a shifted 3×3×3 mesh. The formula's delta function is broadened to a half-width of 0.1 eV at 1/e of its height. The conductivity is averaged over the axes. The structure is VASP's relaxed one, with no thermal motion, so the temperature enters only by the Fermi function. Spin–orbit coupling, localisation beyond the cell, and a real sample's impurities, voids and surfaces are left out.", "known_error": "It narrowly missed our bar on 93 measured amorphous metals with under 40% of Mn, Fe and Co. It was about 10% low on average, and the root-mean-square error of the logarithm was 26% (32% among films), against 53% for one constant. By a split made afterwards, the 71 that are based on transition metals give 21% against 28%, with 83% of clearly different pairs in the right order, where our bar is 85%. All ten that measure over 300 µΩ cm came out at 0.4 to 0.7 of that. Only one of the 93 held nitrogen, and none was a boride or phosphide of an early transition metal.", "cautions": ["Some of these results are doubtful; see the notes after them."], "at_300_k_microohm_cm": 203.0, "at_other_broadenings_microohm_cm": {"0.05 eV": 220.0, "0.2 eV": 193.0, "0.4 eV": 183.0}, "notes_on_the_results": {"cautions": ["In this cell, the program found no broadening at which the conductivity is level at 300 K.", "The ten checked alloys that were calculated at over 200 µΩ cm came out at 0.5 to 1.4 of their measured values, and mostly too low."]}}, "density_of_states": {"method": "Our sums over the same levels, in r²SCAN without spin, by our plane-wave PAW DFT code, each broadened by exp(−x²/s²) with s = 0.15 eV, and counting both spins.", "known_error": "It wasn't checked against measurements. A measured Sommerfeld coefficient is larger than the bare one, by the electrons' coupling to vibrations and spins.", "at_the_fermi_level_per_ev_and_atom": 1.0}, "run_times": ["r²SCAN ground state and Kubo–Greenwood sums in our DFT code (100 atoms): 291 s on 16 vCPUs (AMD EPYC)."]}